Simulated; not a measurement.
{"formula": "Sc2ZrAl", "space_group": "I-4m2", "property": "orbital make-up of the electronic states", "method": {"name": "r²SCAN, with Löwdin's projections of the states", "program": "our DFT code", "known_error": "In our tests on 61 crystals, our DFT code and VASP agreed within 0.05 eV on a centre and 1 point on a share nine times in ten, but another choice of orbitals often changes a share by 10 to 60% of itself, and typically moves a centre by 0.1 eV, or by 0.3 for an early metal's d and 0.7 for a metal's p."}, "notes": ["Our DFT code projects the states on free atoms' orbitals, made orthogonal by Löwdin's method, and our own script averages over energy, so counts and shares are approximate.", "A shell's centre is the mean energy of the middle 80% of its filled states, over all its element's atoms, and its marks are the means around their 10% and 90% points. Its count includes its share of the bonds, so a formally empty shell has one too.", "Energies are from the Fermi level, and states are counted down to −17 eV. A shell may have gaps between its marks, so its centre is a mean and needn't be a level. Weight in a distant band can pull a mark far out, and the centre too.", "Densities of states are of both spins, and are converged to about 5%, except beside narrow peaks and in dips. Those at the Fermi level are averaged over about 0.1 eV, so beside a steep edge they take in its tail.", "The rest of the states lies in shells that aren't named, such as most elements' outer s, or in no orbital, as between the atoms. Most metals' empty p shells aren't projected on, so their neighbours' counts and shares take in part of that weight.", "The d shell of Sc is wide enough to take in part of the neighbours' states, so its weight in the filled states and at the Fermi level can be too high.", "The remaining notes are on the crystal's structure and ground state.", "r²SCAN can give a metal moments that are too large, or that the real one lacks, and can choose the wrong order."], "caution": "The crystal's structure or ground state is in some doubt; see the notes after the results.", "values": {"filled_shells": {"Sc 3d": {"electrons_per_atom": 1.8, "centre_eV": -1.21, "lower_mark_eV": -3.2, "upper_mark_eV": -0.3}, "Zr 4d": {"electrons_per_atom": 3.3, "centre_eV": -1.25, "lower_mark_eV": -3.1, "upper_mark_eV": -0.3}, "Al 3p": {"electrons_per_atom": 2.6, "centre_eV": -2.0, "lower_mark_eV": -3.5, "upper_mark_eV": -0.7}}, "states_at_the_fermi_level_per_eV_per_atom": 0.57, "mean_states_per_eV_per_atom_in_ranges_from_the_fermi_level": {"−1.5 to 0 eV": 1.04, "−0.3 to 0 eV": 0.64, "0 to 0.3 eV": 0.88, "0 to 1.5 eV": 1.07}, "shares_at_the_fermi_level_percent": {"Sc 3d": 54, "Zr 4d": 28, "Al 3p": 8, "the rest": 10}, "states_at_the_fermi_level_per_eV_per_atom_of_its_element": {"Sc 3d": 0.61, "Zr 4d": 0.64, "Al 3p": 0.18}}, "structure": {"cell": {"a": 4.328, "c": 9.206}, "sites": [["Sc", "2a", 0, 0, 0], ["Sc", "2c", 0, 0.5, 0.25], ["Zr", "2b", 0, 0, 0.5], ["Al", "2d", 0, 0.5, 0.75]], "relaxed_in": "r²SCAN", "starting_structure": "a calculated one from the Alexandria database"}, "ground_state": {"method": "r²SCAN", "program": "our DFT code", "energy_above_hull_meV_per_atom": 66, "magnetic_order": "antiferromagnetic"}, "notes_on_the_results": {"notes": ["Within 1.5 eV of the Fermi level the density of states, per eV and atom and averaged over about 0.1 eV, is highest (1.73) at +1.20 eV. Within 1.5 eV of the Fermi level it is lowest (0.49) at −0.10 eV.", "The remaining notes are on the crystal's structure and ground state.", "In its magnetic order, a distortion strains the crystal by up to 0.5% and shifts atoms by up to 0.01 Å, which is averaged out in the structure that is given."]}, "run_times": {"this_property": ["Our DFT code, r²SCAN single point with density of states (8 atoms, 9×9×9 k-mesh, 17×17×17 k-mesh for the density of states, spin-polarised): 8.0 min on 16 vCPUs (Intel Xeon)."]}}